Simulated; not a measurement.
{"molecule": "Ga(CF3)", "what": "The cross section and rate for the ionisation of (trifluoromethyl)gallium by electrons, with its polarisability, in the gas", "formula": "CF3Ga", "ligands": {"CF3": "trifluoromethyl"}, "about": "Each species is calculated as one molecule in vacuum, in its lowest form found. Molecules are chosen to fill series, and some have never been made.", "series": ["The ions of M(CF3), in the gas", "The ions of GaX, in the gas", "The ions of GaMeₙ(CF3), in the gas", "The ions of Ga(CF3)ₙ, in the gas"], "method": {"structure": "The lowest form found of the neutral, a singlet, from starts that the learned potential OrbMol-v2 proposed. It was relaxed in ωB97X-D3(BJ), in PySCF.", "cross_section": "The binary-encounter-Bethe (BEB) model of Kim and Rudd (Phys. Rev. A 50, 3954), a formula with no fitted constant, on the binding and kinetic energies of Hartree–Fock orbitals from PySCF 2.15.1. Those are in def2-TZVP. The level with the largest share (96%) of the orbital that ωB97X-D3(BJ)'s ion lacks is moved to ωB97M-V's vertical ionisation energy, as is any that lies above that, and the others keep Hartree–Fock's energies, which are often too deep. The rates depend strongly on those levels, so they're rougher than the peak. It's the total over all the ions that a collision gives, but leaves out excitation followed by autoionisation. Orbitals of like energies are listed together. Atoms beyond Ne have that basis uncontracted, and SBKJC core potentials, after Huo and Kim (Chem. Phys. Lett. 319, 576). Ionisation from those cores is left out.", "on_G₀W₀'s_levels": "The same sum, on ωB97X-D3(BJ)'s orbitals in that basis, with their binding energies from PySCF's G₀W₀ (density-fitted, by analytic continuation), and with no level moved. Each estimates a band of the photoelectron spectrum, without spin–orbit coupling, though beyond about 20 eV a real band often breaks up into satellites. Levels that DFT puts deeper than 40 eV only keep DFT's energies, and are marked so. A level's make-up is Löwdin's, in the free atoms' orbitals.", "dipole_and_polarisability": "ωB97M-V without its VV10 term, in PySCF, with all electrons in x2c-TZVPPall and diffuse functions. The polarisability is the electronic part alone, from the dipole in small static fields."}, "checks_against_measurements": ["On 13 measured peak cross sections of main-group molecules (etchants, CO2 and halides of Si, Ga, Ge and Sn), BEB on Hartree–Fock's levels is off by a mean of 1.54 Å² (20.6%), and it misses the limits that were set beforehand (20% in values, 50% in their differences, and 85% of those with the right sign). Its mean signed error is -9.8%, and its largest is 3.71 Å². Its differences between related molecules are 38% off, and 10 of the 11 that are clearly not zero have the right sign. On those 13, BEB on G₀W₀'s levels is off by 22.7%, and misses the limits too. On 7 more (alcohols, oxides of nitrogen and C2H2), which are too few to judge, the two are off by 12.5% and 20.6%, or 16.1% and 19.5% with a rough value for SiMe4.", "The rates, and the cross sections away from the peak, aren't checked.", "On 240 measured photoelectron bands up to 20 eV, of 50 small closed-shell molecules with no metal (matched in order), G₀W₀ is off by a mean of 0.24 eV (1.6%) and at most 1.0 eV, which passes the limit of 3% that was set beforehand. On 58 measured first bands of closed shells, many with heavy atoms, G₀W₀ is off by a mean of 0.15 eV (1.3%) and at most 0.5 eV, which passes the limit of 3% that was set beforehand. Radicals' aren't checked.", "On 16 measured polarisabilities (of hydrides, halides, three metallocenes and OsO4), ωB97M-V is off by a mean of 0.31 Å³ (3.6%), which passes the limit of 6% that was set beforehand, as do its trends. It had no case like this one, so this counts as unchecked."], "vertical_ionisation_energy_eV": {"ωB97M-V": 9.18, "PBE0-D3(BJ)": 9.03, "r²SCAN-D4": 8.94, "B2GP-PLYP-D3(BJ)": 9.17, "CCSD(T)": 9.3}, "Hartree–Fock_orbitals_[binding_eV,kinetic_eV,electrons]": [[9.3, 34.9, 2, "moved to the ionisation energy"], [14.2, 47.9, 2], [16.9, 93.9, 2], [17.3, 90.7, 4], [18.5, 84.6, 4], [21.1, 63.9, 2], [21.2, 75.5, 4], [25.3, 79.4, 2], [32.6, 352.4, 10], [43.5, 105.6, 4], [45.9, 92.2, 2], [123.8, 166.7, 6], [179.9, 88.7, 2], [311.4, 436.5, 2], [715.9, 1013.4, 6]], "BEB_cross_section_Å²": {"10 eV": 0.125, "12 eV": 0.442, "15 eV": 0.886, "20 eV": 1.8, "30 eV": 3.84, "50 eV": 6.06, "70 eV": 6.97, "100 eV": 7.33, "200 eV": 6.64, "500 eV": 4.46, "1000 eV": 2.9}, "its_peak": {"eV": 104, "Å²": 7.34}, "BEB_rate_coefficient_for_Maxwellian_electrons_m³_per_s": {"kT = 2 eV": {"value": 2e-16, "with_the_methods'_highest_and_lowest_ionisation_energies": [1.8e-16, 2.3e-16]}, "kT = 3 eV": {"value": 1.3e-15, "with_the_methods'_highest_and_lowest_ionisation_energies": [1.2e-15, 1.5e-15]}, "kT = 5 eV": {"value": 7.6e-15, "with_the_methods'_highest_and_lowest_ionisation_energies": [7.4e-15, 8.1e-15]}, "kT = 10 eV": {"value": 4e-14, "with_the_methods'_highest_and_lowest_ionisation_energies": [3.9e-14, 4.2e-14]}}, "on_G₀W₀'s_levels": {"G₀W₀_levels_[binding_eV,kinetic_eV,electrons,make-up]": [[9.2, 46.4, 2, "27% Ga 4s, 27% Ga 4p"], [13.4, 47.2, 2, "57% Ga 4s, 34% F 2p"], [14.5, 95.9, 2, "100% F 2p"], [15.1, 91.6, 4, "98% F 2p"], [16.1, 85.0, 4, "99% F 2p"], [18.5, 57.8, 2, "55% F 2p, 30% C 2p"], [19.1, 77.3, 4, "77% F 2p"], [22.6, 84.8, 2, "57% F 2p, 20% C 2s"], [27.3, 353.9, 10, "100% Ga 3d"], [37.2, 106.2, 4, "84% F 2s"], [39.6, 90.6, 2, "70% F 2s"], [105.8, 165.6, 6, "100% Ga 3p", "DFT's"], [156.7, 88.0, 2, "100% Ga 3s", "DFT's"], [284.8, 435.9, 2, "100% C 1s", "DFT's"], [674.1, 1012.8, 6, "100% F 1s", "DFT's"]], "BEB_cross_section_Å²": {"10 eV": 0.0997, "12 eV": 0.361, "15 eV": 0.8, "20 eV": 2.1, "30 eV": 4.52, "50 eV": 7.09, "70 eV": 8.1, "100 eV": 8.48, "200 eV": 7.66, "500 eV": 5.13, "1000 eV": 3.32}, "its_peak": {"eV": 103, "Å²": 8.48}, "BEB_rate_coefficient_for_Maxwellian_electrons_m³_per_s": {"kT = 2 eV": 1.8e-16, "kT = 3 eV": 1.3e-15, "kT = 5 eV": 8.2e-15, "kT = 10 eV": 4.6e-14}, "agreement": "Its first level, at 9.20 eV, is within 1% of ωB97M-V's vertical ionisation energy. Its peak is 16% above that on Hartree–Fock's levels, and its rate at kT = 3 eV is 2% below theirs."}, "in_ωB97M-V": {"dipole_moment_D": 3.08, "mean_polarisability_Å³": 7.46}, "atoms_in_ωB97X-D3(BJ)_Å": "Ga 0.000 0.000 0.000; F 1.233 -1.560 2.173; C 1.405 -1.371 0.833; F 2.700 -0.969 0.678; F 1.331 -2.613 0.270", "run_times": ["ωB97X-D3(BJ) relaxations of a neutral species, with its vibrations, and its single points in four functionals and with spin–orbit coupling, and its ions at that structure, its Hartree–Fock orbitals and its dipole in small fields, in PySCF (5 atoms): 346 s on 4 vCPUs (AMD EPYC).", "ωB97X-D3(BJ) single points of a neutral and its cation, with the neutral's Hartree–Fock orbitals and G0W0 levels, in PySCF (5 atoms): 55 s on 4 vCPUs (AMD EPYC)."]}